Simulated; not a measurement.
{"subject": "Diffusion of one Au adatom on Rh(100)", "series": ["Adatoms on Rh(100), in which the adatom changes", "Au adatoms on metals' fcc (100) faces, in which the substrate's metal changes"], "substrate": "The cell has Rh₈₀ and one adatom, in 10.71 × 10.71 Å at 90°, and is 23.1 Å high. It was cut from the fcc crystal (a = 3.788 Å in r²SCAN+rVV10), with close-packed rows along x, and its lowest 32 atoms are held. The clean slab was relaxed in each semilocal method, also from one random shake, which found nothing lower by over 0.02 eV. No other reconstruction was tried, whatever the real face does.", "method": {"r²SCAN+rVV10": "Plane-wave PAW in the DFT code, with a cutoff of 450 eV (the middle of a smooth one), 3 × 3 k-points centred on Γ, Gaussian smearing of 0.15 eV extrapolated to zero, and a dipole correction. Sites and saddles were run without spin, unless a test of each found a lower magnetic state. Each site and saddle is converged to 0.03 eV/Å on DFT's own forces, and each saddle's DFT curvature along its path is negative or nearly zero, unless a doubt says otherwise. Forces had an SCF tolerance of 1e-6 eV an atom, which is looser than the default. Each energy had the default, and the program's search for lower electronic states.", "PBEsol": "Converged in the same way at its own lattice constant (-0.2%), with a cutoff of 420 eV. Its points began at r²SCAN+rVV10's, and it had no search of its own for other sites or paths.", "RPBE": "Converged in the same way at its own lattice constant (+1.7%), with a cutoff of 420 eV. Its points began at r²SCAN+rVV10's, and it had no search of its own for other sites or paths.", "search": "The learned potential PET-MAD-S v1.6.0, corrected to this case's 8 r²SCAN+rVV10 points, proposed the structures. From 5 unlike places it found 1 site and traced 1 path between sites, and 2 exchanges with one surface atom, of which DFT followed the lowest if it came within about 0.6 eV of the hops. Every energy here is DFT's, but which sites a saddle joins, and the stability of each point in other directions, rest on that corrected potential. An exchange that DFT didn't follow can still end far below the adatom's lowest site.", "left_out": "The energies have no zero-point or thermal part, and no spin–orbit coupling. The cell is neutral, and the surface has no defects but those named."}, "known_errors": ["Against 87 measured barriers on flat faces, mostly of metals, r²SCAN+rVV10's median error is 26% (0.08 eV), more often too high than too low, which misses our mark of 20%. Between cases that share an adatom or a substrate and differ by over 0.1 eV, it has the right order in 169 of 186 pairs, with a mean error of 47% of the mean difference. The measurements have errors too, and those of different laboratories sometimes differ severalfold. On the 67 that all three have, the median errors are 25% in r²SCAN+rVV10, 26% in PBEsol and 19% in RPBE.", "Against 26 measured adsorption energies of metal atoms, nearly all on metals, r²SCAN+rVV10's median error is 26% (0.53 eV; always guessing the measured median gives 15%), and it binds too strongly in 21. That misses our mark of 10%.", "A harder search from other starts, begun on another potential, was made for 24 random cases of this sort. It changed none of 31 barriers by over 0.03 eV, and 2 more had a value in only one of the searches. Rearranged structures are only met by chance, and it met one over 0.1 eV below the usual search's lowest in 1 of those cases. In one its lowest site was 1.6 eV (20%) higher.", "In 15 random cases on flat metals, two more layers with a finer k-mesh and more vacuum changed barriers by a mean of 0.01 eV (2% of their mean size) and at most 0.03 eV, and adsorption energies by a mean of 0.04 eV (1% or less of their mean size) and at most 0.14 eV. In 1 case the larger cell gave no barrier. In one more the two cells' lowest sites were unlike structures, 2.8 eV apart.", "In 11 random cases on flat metals, a wider cell changed barriers by a mean of 0.01 eV (3% of their mean size) and at most 0.07 eV, and adsorption energies by a mean of 0.04 eV (1% of their mean size) and at most 0.11 eV. In one more the two cells' lowest sites were unlike structures, 1.1 eV apart."], "meanings": "An adsorption energy is from the clean slab and the free atom, and is negative where the atom binds. A barrier for hopping is the highest saddle on the lowest route that was found from the adatom's lowest site to a copy of it, less that site's energy. A structure counts as rearranged, and not as a site, if an atom of the slab has left its place, or if the adatom lies over 2 Å below where it would touch the slab from above (by covalent radii).", "doubts": ["Some of these results are doubtful; see the notes after them."], "energies_eV": {"barrier for hopping, in the easiest direction": {"r²SCAN+rVV10": 0.614, "PBEsol": 0.646, "RPBE": 0.467}, "adsorption energy": {"r²SCAN+rVV10": -3.958, "PBEsol": -3.852, "RPBE": -2.812}}, "agreement_between_methods": ["The barrier for hopping spans 0.179 eV among these 3 methods, or 31% of their mean size.", "The adsorption energy spans 1.146 eV among these 3 methods, or 32% of their mean size.", "They agree on the sign of each energy that more than one of them gives."], "rates_per_second": {"about": "At 25, 100, 250 and 400 °C, for crossing one copy of that saddle from the site that its barrier counts from, by transition-state theory with no tunnelling or recrossing. Every method takes r²SCAN+rVV10's prefactors, which treat the adatom alone, on a held slab, as a quantum harmonic oscillator. The prefactors haven't been checked against measurements, and an error of 0.1 eV in a barrier changes a rate 49-fold at 25 °C and 5.6-fold at 400 °C.", "hopping, in the easiest direction": {"prefactor": "1.9e12, 1.9e12, 1.9e12, 1.9e12 (from vibrations of 2.0, 2.0 and 3.3 THz at the site, and 2.1 and 3.6 THz across the saddle)", "r²SCAN+rVV10": "7.8e1, 9.5e3, 2.3e6, 4.7e7", "PBEsol": "2.2e1, 3.5e3, 1.1e6, 2.7e7", "RPBE": "2.4e4, 9.1e5, 5.9e7, 5.9e8", "fastest_over_slowest": "1.1e3, 2.6e2, 53, 22"}}, "routes_in_r²SCAN+rVV10": {"barrier for hopping, in the easiest direction": "Routes of this height span the whole plane. On the corrected potential one of them has 1 move, of 2.7 Å, and advances by (0.0, 2.7) Å."}, "sites_and_saddles_in_r²SCAN+rVV10": {"lowest site": {"place": "a fourfold hollow", "nearest_neighbours_A": "4 Rh at 2.69", "height_over_the_clean_slab's_outermost_atom_A": 1.88, "most_displaced_atom_of_the_slab": "Rh, by 0.05 Å", "adatom's_Bader_charge_e": -0.22, "adatom's_Hirshfeld_moment_muB": 0.0, "change_in_the_work_function_eV": -0.13, "atoms_around_the_adatom_A": "Au 0.00 0.00 0.00; Rh -1.37 1.38 -1.86; Rh -1.37 -1.38 -1.86; Rh 1.38 1.38 -1.86; Rh 1.38 -1.38 -1.86; Rh 0.00 0.00 -3.66"}, "saddle of the hop": {"energy_over_the_lowest_site_eV": 0.614, "place": "a bridge", "nearest_neighbours_A": "2 Rh at 2.57", "height_over_the_clean_slab's_outermost_atom_A": 2.15, "most_displaced_atom_of_the_slab": "Rh, by 0.07 Å", "adatom's_Bader_charge_e": -0.2, "adatom's_Hirshfeld_moment_muB": 0.0, "change_in_the_work_function_eV": -0.16, "adatom's_rough_share_of_the_motion_along_the_path": 0.98, "atoms_around_the_adatom_A": "Au 0.00 0.00 0.00; Rh -1.41 0.00 -2.15; Rh 1.41 0.00 -2.15; Rh -1.35 -2.68 -2.14; Rh 1.35 -2.68 -2.14; Rh -1.35 2.68 -2.14; Rh 1.35 2.68 -2.14; Rh 0.00 -1.34 -3.95; Rh 0.00 1.34 -3.95"}}, "clean_surface": {"work_function_eV": {"r²SCAN+rVV10": 5.21, "PBEsol": 5.24, "RPBE": 4.9}, "top_layer's_d_band_centre_from_the_Fermi_level_eV": {"r²SCAN+rVV10": {"Rh": -1.83}}}, "free_atom": {"moment_muB": {"r²SCAN+rVV10": 1.0, "PBEsol": 1.0, "RPBE": 1.0}}, "notes_on_the_results": {"doubts": ["For the lowest site, saddle of the hop and clean slab, the program warned in r²SCAN+rVV10 that it couldn't rule out a lower magnetic state."]}, "run_times": ["r²SCAN+rVV10 relaxation of a bulk metal in the DFT code (1 atoms): 9 s on 8 vCPUs (AMD EPYC).", "r²SCAN+rVV10 relaxation of a clean slab (80 atoms): 1,579 s on 16 vCPUs (AMD EPYC).", "search for sites and paths on the learned potential PET-MAD-S v1.6.0 (81 atoms): 196 s on 8 vCPUs (AMD EPYC).", "r²SCAN+rVV10 single points that steer the search in the DFT code (81 atoms): 375 s on 16 vCPUs (Intel Xeon 6975P-C).", "search for sites and paths on the learned potential PET-MAD-S v1.6.0, corrected to the DFT points so far, 2 runs (81 atoms): 265 to 268 s each on 8 vCPUs (AMD EPYC).", "r²SCAN+rVV10 points that settle a minimum, and its search for lower states, in the DFT code (81 atoms): 5,421 s on 16 vCPUs (Intel Xeon).", "r²SCAN+rVV10 points that settle a saddle, and its search for lower states, in the DFT code (81 atoms): 5,213 s on 16 vCPUs (Intel Xeon).", "r²SCAN+rVV10 single point of a clean slab, with the search for lower states, in the DFT code (80 atoms): 1,683 s on 16 vCPUs (AMD EPYC).", "r²SCAN+rVV10 states of a free atom in the DFT code (1 atoms): 21 s on 8 vCPUs (AMD EPYC).", "r²SCAN+rVV10 single points for the adatom's vibrations in the DFT code, 2 runs (81 atoms): 397 to 438 s each on 16 vCPUs (AMD EPYC 9755).", "PBEsol relaxation of a bulk metal in the DFT code (1 atoms): 8 s on 8 vCPUs (AMD EPYC).", "PBEsol relaxation of a clean slab, 2 runs (80 atoms): 23 to 301 s each on 16 vCPUs (AMD EPYC).", "PBEsol single point of a clean slab, with the search for lower states, in the DFT code (80 atoms): 259 s on 16 vCPUs (AMD EPYC).", "PBEsol states of a free atom in the DFT code (1 atoms): 10 s on 8 vCPUs (AMD EPYC).", "PBEsol points that settle a minimum, and its search for lower states, in the DFT code (81 atoms): 619 s on 16 vCPUs (AMD EPYC).", "PBEsol points that settle a saddle, and its search for lower states, in the DFT code (81 atoms): 384 s on 16 vCPUs (AMD EPYC).", "RPBE relaxation of a bulk metal in the DFT code (1 atoms): 8 s on 8 vCPUs (AMD EPYC).", "RPBE relaxation of a clean slab, 2 runs (80 atoms): 21 to 274 s each on 16 vCPUs (AMD EPYC).", "RPBE single point of a clean slab, with the search for lower states, in the DFT code (80 atoms): 300 s on 16 vCPUs (AMD EPYC).", "RPBE states of a free atom in the DFT code (1 atoms): 9 s on 8 vCPUs (AMD EPYC).", "RPBE points that settle a minimum, and its search for lower states, in the DFT code (81 atoms): 1,150 s on 16 vCPUs (Intel Xeon).", "RPBE points that settle a saddle, and its search for lower states, in the DFT code (81 atoms): 767 s on 16 vCPUs (Intel Xeon)."]}